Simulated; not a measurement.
{"formula": "RbYGeS4", "space_group": "P2_1/m", "property": "spin–orbit splittings at the band edges", "method": {"name": "r²SCAN with spin–orbit coupling", "program": "dft", "known_error": "In our tests on 11 semiconductors with no atom heavier than tellurium, r²SCAN's split-off energies were typically 5% under the measured ones (in Carrier and Wei, arXiv:cond-mat/0403409), while its gaps are usually too narrow, and its spin splittings have had only one test against measurement (Sakano et al., arXiv:1205.3005)."}, "notes": ["The bands, and so the gap, were made self-consistent with spin–orbit coupling, with no atom moved.", "The crystal has an inversion, which with time reversal keeps every level twofold, so no band's spins are split.", "Coordinates of k are in the reciprocal axes of the conventional cell.", "The remaining notes are on the crystal's structure and ground state.", "The gap in r²SCAN+rVV10 is typically 20 to 30% too narrow, by our tests."], "structure": {"cell": {"a": 6.428, "b": 6.647, "c": 8.896, "beta": 108.49}, "sites": [["Rb", "2e", 0.2437, 0.25, 0.4406], ["Y", "2e", 0.2722, 0.25, 0.9487], ["Ge", "2e", 0.7213, 0.25, 0.829], ["S", "2e", 0.9187, 0.25, 0.67], ["S", "2e", 0.9357, 0.25, 0.0765], ["S", "4f", 0.4896, 0.506, 0.7942]], "relaxed_in": "r²SCAN+rVV10", "starting_structure": "a calculated one from the Alexandria database"}, "values": {"r²SCAN_gap_without_the_coupling_eV": 2.52, "r²SCAN_gap_with_the_coupling_eV": 2.52, "valence_top_at": "Γ", "conduction_bottom_at": "zone-boundary point k = (0.5, 0, 0)", "valence_spin_splitting_meV": 0, "valence_spin_splitting_coefficient_α_eV_Å": 0, "conduction_spin_splitting_meV": 0, "conduction_spin_splitting_coefficient_α_eV_Å": 0}, "ground_state": {"method": "r²SCAN+rVV10", "program": "dft", "energy_above_hull_meV_per_atom": 0, "magnetic_order": "none"}, "notes_on_the_results": {"notes": ["Without the coupling, neither edge is a threefold level that lies clear of the other bands, so no split-off energy is given."]}, "run_times": {"this_property": ["r²SCAN single point (14 atoms, 24 k-points): 10 s on 4 vCPUs (Intel Xeon).", "r²SCAN single point (14 atoms, 120 k-points): 8 s on 16 vCPUs (Intel Xeon).", "r²SCAN single point with band energies (14 atoms, 24 k-points, bands at 75 k-points): 10 s on 16 vCPUs (Intel Xeon).", "r²SCAN single point with band energies (14 atoms, 24 k-points, bands at 22 k-points): 15 s on 4 vCPUs (Intel Xeon).", "r²SCAN+SOC single point with band energies (14 atoms, 24 k-points, with a search for the band edges over many further k-points): 19 s on 16 vCPUs (Intel Xeon).", "Together these used 12 vCPU-minutes."]}}